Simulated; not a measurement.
{"formula": "SnGeO4", "space_group": "Cmmm", "property": "electric field gradients and quadrupole couplings", "method": {"name": "r²SCAN", "program": "dft", "known_error": "In our tests on 74 crystals, 83 quadrupole couplings of various elements lay typically 10% from the measured ones, and within 25% four times in five, though small ones can be far off."}, "notes": ["The gradients are for atoms at rest. Vzz is the tensor's principal value of largest size. A coupling is the size of eQVzz/h, for the isotope's tabulated quadrupole moment Q (Stone, IAEA, INDC(NDS)-0833, 2021). A site's number counts its element's sites in the structure's order.", "Spin–orbit coupling is left out, which can move the gradients at and beside Sn. In our tests it moved some heavy elements' by next to nothing, and Bi's in Bi₂Se₃ by over half.", "The remaining notes are on the crystal's structure and ground state.", "The gap of an oxide of Zn, Cd, In or tetravalent Sn in r²SCAN is often half the real one."], "values": {"sites": {"Sn": {"Vzz_1e21_V_per_m2": -2.91, "asymmetry": 0.51}, "Ge": {"Vzz_1e21_V_per_m2": 4.19, "asymmetry": 0.16, "isotope": "73Ge", "quadrupole_coupling_size_MHz": 19.8, "highest_NQR_line_MHz": 3.3}, "O1": {"Vzz_1e21_V_per_m2": -11.1, "asymmetry": 0.59, "Vzz_axis": "along b", "isotope": "17O", "quadrupole_coupling_size_MHz": 6.84, "highest_NQR_line_MHz": 1.94}, "O2": {"Vzz_1e21_V_per_m2": -12.7, "asymmetry": 0.22, "Vzz_axis": "along a", "isotope": "17O", "quadrupole_coupling_size_MHz": 7.87, "highest_NQR_line_MHz": 2.34}}}, "structure": {"cell": {"a": 6.428, "b": 6.545, "c": 3.043}, "sites": [["Sn", "2a", 0, 0, 0], ["Ge", "2c", 0.5, 0, 0.5], ["O", "4h", 0.2084, 0, 0.5], ["O", "4i", 0, 0.3166, 0]], "relaxed_in": "r²SCAN", "starting_structure": "a calculated one from the Open Quantum Materials Database"}, "ground_state": {"method": "r²SCAN", "program": "dft", "energy_above_hull_meV_per_atom": 51, "magnetic_order": "none"}, "notes_on_the_results": {"notes": ["By Löwdin's projections, O1's p orbital along the axis of Vzz holds 1.88 electrons, and the two across it 1.60 each on average; O2's p orbital along the axis of Vzz holds 1.89 electrons, and the two across it 1.58 each on average. These counts move charge from anions to cations, so they compare only between sites with like neighbours, and to about 0.03 electron. In our tests such counts followed large changes of a gradient, but not always those of about 10%."]}, "run_times": {"this_property": ["r²SCAN single point with electric field gradients (6 atoms, 576 k-points): 6 s on 4 vCPUs (AMD EPYC).", "r²SCAN single point (6 atoms, 576 k-points): 9 s on 4 vCPUs (AMD EPYC).", "Together these used 60 vCPU-seconds."]}}